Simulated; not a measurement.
{"formula": "Sr2RhTiO6", "space_group": "C2/m", "property": "electric field gradients and quadrupole couplings", "method": {"name": "r²SCAN", "program": "dft", "known_error": "In our tests on 74 crystals, none a known magnet or with a U, 83 quadrupole couplings lay typically 10% from the measured ones, but small ones can be far off, and in four salts with nearly degenerate d orbitals Fe's Mössbauer splittings were mostly 1.6 to 3 times too large."}, "notes": ["The gradients are for atoms at rest. Vzz is the tensor's principal value of largest size. A coupling is the size of eQVzz/h, for the isotope's tabulated quadrupole moment Q (Stone, IAEA, INDC(NDS)-0833, 2021). A site's number counts its element's sites in the structure's order.", "The gradients are those of the magnetic state, whose order, uneven filling of the orbitals or slight distortion can give a site a gradient or an asymmetry that the structure's symmetry forbids. Where it makes a site's atoms differ, the largest is given. An NQR line leaves out the hyperfine field of that order, which would split it.", "The remaining notes are on the crystal's structure and ground state.", "Without a U, r²SCAN can turn an insulating oxide or halide with moments into a metal.", "r²SCAN can give a metal moments that are too large, or that the real one lacks, and can choose the wrong order."], "caution": "Some of these results are doubtful; see the notes after them.", "structure": {"cell": {"a": 9.573, "b": 5.521, "c": 5.541, "beta": 125.37}, "sites": [["Sr", "4i", 0.2501, 0, 0.7507], ["Rh", "2a", 0, 0, 0], ["Ti", "2d", 0, 0.5, 0.5], ["O", "4i", 0.2523, 0, 0.2827], ["O", "8j", 0.0155, 0.252, 0.7633]], "relaxed_in": "r²SCAN", "starting_structure": "a calculated one, made by putting other elements into a structure from the Materials Project or the Crystallography Open Database and relaxing it with the learned potential PET-OMat"}, "values": {"sites": {"Sr": {"Vzz_1e21_V_per_m2": -0.86, "asymmetry": 0.53, "isotope": "87Sr", "quadrupole_coupling_size_MHz": 6.31, "highest_NQR_line_MHz": 1.03}, "Rh": {"Vzz_1e21_V_per_m2": null}, "Ti": {"Vzz_1e21_V_per_m2": 0.14, "asymmetry": 0.55, "Vzz_axis": "along b", "isotope": "49Ti", "quadrupole_coupling_size_MHz": 0.84, "highest_NQR_line_MHz": 0.174}, "O1": {"Vzz_1e21_V_per_m2": 8.25, "asymmetry": 0.05, "isotope": "17O", "quadrupole_coupling_size_MHz": 5.11, "highest_NQR_line_MHz": 1.53}, "O2": {"Vzz_1e21_V_per_m2": 8.24, "asymmetry": 0.0, "isotope": "17O", "quadrupole_coupling_size_MHz": 5.1, "highest_NQR_line_MHz": 1.53}}}, "ground_state": {"method": "r²SCAN", "program": "dft", "energy_above_hull_meV_per_atom": 0, "magnetic_order": "ferromagnetic"}, "notes_on_the_results": {"notes": ["In 10²¹ V/m², Vzz comes out as +0.15 (asymmetry 0.95) at Rh. That isn't given as a value, since it changes much with the k-points.", "At Sr, O1 and O2, a coarser mesh of k-points may change the gradient by up to a quarter, or by 0.04 × 10²¹ V/m² where it is small.", "Where the asymmetry is near 1, Vzz's sign and axis say little.", "The remaining notes are on the crystal's structure and ground state.", "The ground state leaves out spin–orbit coupling, which is strong on Rh, and can change or remove the moments, and with them the order and any gap."]}, "run_times": {"this_property": ["r²SCAN single point with electric field gradients, 2 runs (10 atoms, spin-polarised): 56 s (1,536 k-points) and 2.1 min (15×15×15 k-mesh) on 16 vCPUs (AMD EPYC)."]}}